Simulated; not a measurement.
{"material": "amorphous W₆₇Ni₃₃", "nominal_atomic_percent": {"Ni": 33.0, "W": 67.0}, "how_its_cells_were_made": "The learned potential PET-MAD-S 1.6 cooled 6 melts of about 100 atoms (starting temperature 2500 to 2800 K) at 20 to 22 K/ps, with its pressure corrected to DFT's, to 45% of their starting temperature, and then to 300 K in a few ps. VASP, in r²SCAN at one k-point, without spin, then relaxed each glass's atoms and volume at 0 K. So fast a quench leaves more disorder than a real glass has, and the composition may really crystallise or unmix.", "cell": "Number 5 of 6. One cell's values scatter about the glass's.", "atoms_in_the_cell": {"Ni": 33, "W": 67}, "structure": {"method": "A learned potential's quench, relaxed in r²SCAN by VASP.", "cubic_cell_side_angstrom": 11.289, "positions_angstrom": {"Ni": [[8.18, 3.12, 8.44], [2.42, 5.3, 6.07], [1.78, 10.7, 2.93], [11.28, 11.1, 1.28], [6.32, 10.59, 4.97], [6.54, 1.27, 0.91], [3.59, 0.67, 9.18], [4.15, 4.74, 1.87], [5.34, 1.75, 4.69], [10.22, 8.96, 2.08], [8.66, 4.15, 6.23], [1.79, 9.57, 5.09], [5.06, 6.17, 0.26], [9.03, 4.98, 3.94], [2.15, 1.48, 7.27], [8.25, 9.75, 3.53], [3.48, 9.63, 1.63], [0.63, 6.34, 7.65], [5.35, 7.01, 9.24], [9.02, 11.14, 5.59], [5.59, 2.92, 2.49], [3.68, 3.12, 5.99], [7.01, 5.93, 5.41], [8.69, 7.31, 3.81], [6.02, 8.52, 11.16], [10.58, 2.63, 9.37], [11.08, 0.54, 10.35], [0.84, 8.87, 7.44], [0.4, 0.0, 8.08], [8.86, 5.65, 1.72], [8.78, 8.69, 11.09], [3.35, 2.99, 3.52], [10.89, 6.64, 3.3]], "W": [[8.8, 11.06, 1.15], [7.13, 3.52, 4.32], [10.21, 0.12, 3.38], [11.07, 4.85, 5.39], [9.31, 4.53, 10.8], [5.5, 8.13, 6.85], [7.08, 10.65, 7.48], [3.08, 7.53, 7.97], [10.63, 6.92, 0.54], [7.9, 8.68, 5.82], [2.05, 5.24, 3.47], [10.9, 2.34, 0.67], [4.2, 0.82, 2.37], [2.12, 6.33, 1.07], [9.14, 0.51, 8.56], [2.22, 3.43, 1.1], [7.45, 6.42, 10.81], [4.61, 5.55, 7.23], [9.58, 6.75, 6.27], [3.61, 8.11, 10.75], [4.86, 0.85, 6.93], [7.61, 1.65, 6.27], [7.53, 8.37, 8.89], [9.92, 7.12, 9.15], [3.91, 3.05, 8.43], [8.52, 1.91, 10.74], [1.71, 2.24, 9.82], [0.57, 4.79, 10.47], [2.05, 10.02, 9.58], [10.49, 2.24, 6.89], [6.61, 5.63, 2.64], [1.06, 1.76, 2.9], [1.27, 9.19, 0.68], [6.13, 3.6, 6.81], [3.61, 7.41, 5.03], [0.32, 0.19, 5.58], [11.06, 4.44, 2.23], [1.55, 8.13, 3.02], [9.79, 9.48, 7.43], [4.67, 4.94, 4.43], [6.72, 3.91, 0.52], [7.32, 0.89, 3.35], [6.08, 10.13, 2.06], [6.0, 4.49, 9.48], [4.69, 10.98, 11.17], [6.19, 1.51, 9.26], [1.41, 3.96, 7.88], [10.13, 4.7, 8.14], [4.27, 7.33, 2.41], [2.92, 0.82, 4.87], [1.2, 7.35, 9.83], [7.63, 8.05, 1.76], [1.36, 2.92, 5.23], [8.53, 2.95, 2.08], [7.25, 10.64, 10.44], [7.52, 5.93, 7.85], [4.09, 9.9, 4.09], [2.24, 0.62, 0.51], [10.66, 9.53, 9.96], [1.03, 7.24, 5.47], [4.97, 9.69, 8.9], [3.01, 10.17, 7.09], [3.21, 5.02, 10.1], [6.15, 7.96, 4.02], [9.79, 2.47, 4.4], [4.37, 2.52, 11.1], [10.54, 9.02, 4.64]]}}, "density": {"method": "The volume that VASP's r²SCAN gave after the learned potential's quench.", "known_error": "Against 31 measured amorphous metals it was 3% high on average, and its root-mean-square error in a change was 9%.", "g_per_cm3": 16.5}, "resistivity": {"method": "Calculated by the Kubo–Greenwood formula, in r²SCAN without spin, by our plane-wave PAW DFT code, at 500 eV on a shifted 3×3×3 mesh. The formula's delta function is broadened to a half-width of 0.1 eV at 1/e of its height. The conductivity is averaged over the axes. The structure is VASP's relaxed one, with no thermal motion, so the temperature enters only by the Fermi function. Spin–orbit coupling, localisation beyond the cell, and a real sample's impurities, voids and surfaces are left out.", "known_error": "It narrowly missed our bar on 93 measured amorphous metals with under 40% of Mn, Fe and Co. It was about 10% low on average, and the root-mean-square error of the logarithm was 26% (32% among films), against 53% for one constant. By a split made afterwards, the 71 that are based on transition metals give 21% against 28%, with 83% of clearly different pairs in the right order, where our bar is 85%. All ten that measure over 300 µΩ cm came out at 0.4 to 0.7 of that. Only one of the 93 held nitrogen, and none was a boride or phosphide of an early transition metal.", "cautions": ["Some of these results are doubtful; see the notes after them."], "at_300_k_microohm_cm": 141.0, "at_other_broadenings_microohm_cm": {"0.05 eV": 144.0, "0.2 eV": 136.0, "0.4 eV": 131.0}, "notes_on_the_results": {"cautions": ["In this cell, the program found no broadening at which the conductivity is level at 300 K.", "Among the checked alloys that were calculated at 100 to 200 µΩ cm, one constant did as well as this method (22%), so a small difference from another such alloy may not be real."]}}, "density_of_states": {"method": "Our sums over the same levels, in r²SCAN without spin, by our plane-wave PAW DFT code, each broadened by exp(−x²/s²) with s = 0.15 eV, and counting both spins.", "known_error": "It wasn't checked against measurements. A measured Sommerfeld coefficient is larger than the bare one, by the electrons' coupling to vibrations and spins.", "at_the_fermi_level_per_ev_and_atom": 0.78}, "run_times": ["r²SCAN ground state and Kubo–Greenwood sums in our DFT code (100 atoms): 272 s on 16 vCPUs (AMD EPYC)."]}